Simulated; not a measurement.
{"formula": "RbSbBrF3", "space_group": "P-1", "property": "orbital make-up of the electronic states", "method": {"name": "r²SCAN, with Löwdin's projections of the states", "program": "our DFT code", "known_error": "In our tests on 61 crystals, our DFT code and VASP agreed within 0.05 eV on a centre and 1 point on a share nine times in ten, but another choice of orbitals often changes a share by 10 to 60% of itself, and typically moves a centre by 0.1 eV, or by 0.3 for an early metal's d and 0.7 for a metal's p."}, "notes": ["Our DFT code projects the states on free atoms' orbitals, made orthogonal by Löwdin's method, and our own script averages over energy, so counts and shares are approximate.", "A shell's centre is the mean energy of the middle 80% of its filled states, over all its element's atoms, and its marks are the means around their 10% and 90% points. Its count includes its share of the bonds, so a formally empty shell has one too.", "What a shell has below the lowest energy that is counted, as in the 2s bands of N, O and F, is left out, so its count can be short.", "Energies are from the valence-band top, and states are counted down to −12 eV, or −17 for Rb 4p and Sb 5s. A shell may have gaps between its marks, so its centre is a mean and needn't be a level. Weight in a distant band can pull a mark far out, and the centre too.", "The shares of the highest filled and the lowest empty state are means over any states that are degenerate with them. Those within 0.3 eV can differ, since a flatter band nearby can outweigh that state.", "The rest of the states lies in shells that aren't named, such as most elements' outer s, or in no orbital, as between the atoms. Most metals' empty p shells aren't projected on, so their neighbours' counts and shares take in part of that weight.", "These states are calculated without spin–orbit coupling, which would split Br 4p, Rb 4p and Sb 5p.", "The remaining notes are on the crystal's structure and ground state.", "The gap of a halide in r²SCAN is typically 25 to 35% too narrow, by our tests."], "values": {"filled_shells": {"Rb 4p": {"electrons_per_atom": 6.0, "centre_eV": -8.85, "lower_mark_eV": -9.0, "upper_mark_eV": -8.6}, "Sb 5s": {"electrons_per_atom": 1.7, "centre_eV": -6.09, "lower_mark_eV": -9.1, "upper_mark_eV": -0.3}, "Sb 5p": {"electrons_per_atom": 1.3, "centre_eV": -4.0, "lower_mark_eV": -5.4, "upper_mark_eV": -0.7}, "Br 4p": {"electrons_per_atom": 5.6, "centre_eV": -0.87, "lower_mark_eV": -2.4, "upper_mark_eV": -0.2}, "F 2p": {"electrons_per_atom": 5.6, "centre_eV": -4.0, "lower_mark_eV": -6.1, "upper_mark_eV": -2.9}}, "shares_within_0.3_eV_of_the_valence_band_top_percent": {"Br 4p": 70, "Sb 5s": 14, "F 2p": 9, "Sb 5p": 6, "the rest": 1}, "shares_within_0.3_eV_of_the_conduction_band_bottom_percent": {"Sb 5p": 61, "F 2p": 10, "Br 4p": 4, "the rest": 24}, "shares_of_the_highest_filled_state_percent": {"Br 4p": 67, "Sb 5s": 16, "F 2p": 10, "Sb 5p": 6, "the rest": 1}, "shares_of_the_lowest_empty_state_percent": {"Sb 5p": 56, "F 2p": 10, "Br 4p": 2, "the rest": 32}}, "structure": {"cell": {"a": 4.494, "b": 7.7, "c": 8.97, "alpha": 110.45, "beta": 100.04, "gamma": 104.07}, "sites": [["Rb", "2i", 0.0148, 0.189, 0.3504], ["Sb", "2i", 0.314, 0.6608, 0.2078], ["Br", "2i", 0.437, 0.2675, 0.0714], ["F", "2i", 0.2209, 0.2584, 0.6988], ["F", "2i", 0.305, 0.6232, 0.415], ["F", "2i", 0.3962, 0.9446, 0.3189]], "relaxed_in": "r²SCAN", "starting_structure": "a measured one from the Crystallography Open Database"}, "ground_state": {"method": "r²SCAN", "program": "our DFT code", "energy_above_hull_meV_per_atom": 0, "magnetic_order": "none"}, "notes_on_the_results": {"notes": ["The highest energy at which Rb 4p holds most of the states is −8.67 eV, with no empty range between that and the next filled states."]}, "run_times": {"this_property": ["Our DFT code, r²SCAN single point with density of states (12 atoms, 72 k-points, 728-point k-mesh for the density of states): 38 s on 16 vCPUs (AMD EPYC)."]}}